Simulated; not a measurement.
{"guest": "O", "face": "θ-CuAl₂(001)", "about": "O on the face and between the atoms under it. That bears on whether it gathers at the face of a growing film of CuAl2, or is buried in it. The face was cut from the crystal with a = 6.04, c = 4.87 Å, with Al outermost.", "coverage": "7 O atoms in the cell, or 9.6 on each nm². One goes under the face while the others stay on their sites.", "method": "Plane-wave PAW DFT in VASP 6.6.1, with its usual datasets at 450 eV. rev-vdW-DF2 made the structures, from the proposals of the learned potential PET-MAD. RPBE, BEEF-vdW and r²SCAN+rVV10 are single points on those, with all lengths scaled to each one's own lattice. The face is an ideal one, in a small cell with no other defect, and energies are electronic unless they say otherwise. The slab is Al48Cu20, 11.9 Å thick with its lowest 24 atoms held, in a cell of 0.73 nm² by 25.7 Å. Its k-mesh is 3×3 for structures and 4×4 shifted for energies, which are extrapolated from a Gaussian smearing of 0.2 eV, and have a dipole correction. The slab's runs have no spin, and each state was tested for a magnet from one start in rev-vdW-DF2. Against rev-vdW-DF2's, lengths are +1.1% in RPBE, +0.4% in BEEF-vdW, -1.1% in r²SCAN+rVV10. A depth is measured from the surface that a ball of radius 4 Å traces as it rolls over the film's nuclei. An atom is on the face where that is negative, shallow down to 2.15 Å, and deep from there to 5 Å.", "search": "PET-MAD relaxed 64 layers on the lone atom's sites, and DFT 3 of them. The layer is the lowest whose atoms all stay apart and on the face. It was then lowered by 1 move of a single atom to a better site on the face. The atom that goes under is PET-MAD's most weakly bound, among those whose removal moves no other by over 0.9 Å, if there are any. PET-MAD relaxed 480 starts of that atom, on the face and under it, and found 70 minima that leave the other atoms on their sites. DFT relaxed the lowest few of each zone. A zone's state is the lowest that ended there. Any structure in which whole planes of the film had slid was set aside, even if lower, since these values are for the unfaulted film. PET-MAD then tried 96 bands between near minima, and 48 pushes of the atom. A top is the highest saddle that DFT converged on the lowest route that was found between two states, and was followed down on both sides. A route may begin at any site on the face whose depth is less than −0.8 Å, since moves along the face are taken to be easier. A lower state or route may exist, and a hop this near the face needn't have the bulk's barrier. Last, as a test, each buried state with a film atom over 0.6 Å off its clean site was shaken at random, by about 0.08 Å an atom, and relaxed again. One such shake can miss an unstable state.", "known_errors": ["Our check against measurements, mostly quoted ones, had only lone atoms in pure metals, with no halogen and only two on a lattice site. It added the interstitials' zero-point energies. For the deepest H's energy against the enthalpy of solution in the bulk, in 14 cases (H), rev-vdW-DF2 was off by a mean 0.11 eV (24% of their mean size), and by 21% in the changes between them, which met our mark. The first figure is 42% in RPBE, 52% in BEEF-vdW and 23% in r²SCAN+rVV10. For the face's state against the deepest, beside the enthalpy of segregation, in 15 cases (C, S, Si and H), rev-vdW-DF2 was off by a mean 0.29 eV (23% of their mean size), and by 56% in the changes between them, which missed our mark. The first figure is 25% in RPBE, 25% in BEEF-vdW and 30% in r²SCAN+rVV10. Those on a lattice site were off by 0.70 eV (50%) and 0.75 eV (79%), against measurements that we had marked beforehand as weak.", "For the barriers against measured ones, most of which are of diffusion in the bulk and were set beside the inner hop's, in 15 cases (C, H, N and O), rev-vdW-DF2 was off by a mean 0.24 eV (18% of their mean size), and by 34% in the changes between them, which missed our mark. The first figure is 17% in RPBE, 19% in BEEF-vdW and 19% in r²SCAN+rVV10.", "In random samples, the differences between a case's states and tops moved by a mean 0.01 eV (1% of their mean size) and at most 0.10 eV, in 174 cases, with two more k-points each way in rev-vdW-DF2. Lone atoms' formation energies then moved by a mean 0.01 eV (1% of their mean size) and at most 0.14 eV, in 171 cases. The Bader charges' grid wasn't tested.", "Our DFT code, a second code with its own datasets, differed on the energies between states and tops by a mean 0.02 eV (1% of their mean size) and at most 0.14 eV, in 122 cases, and in r²SCAN+rVV10 by a mean 0.02 eV (1% of their mean size) and at most 0.15 eV, in 122 cases. It didn't repeat the formation energies.", "On lattice sites, a larger slab moved those differences in rev-vdW-DF2 by a mean 0.11 eV (13% of their mean size) and at most 0.53 eV, in 18 cases, and the formation energies by a mean 0.09 eV (5% of their mean size) and at most 0.59 eV, in 20 cases.", "Between the atoms, a larger slab moved those differences in rev-vdW-DF2 by a mean 0.08 eV (4% of their mean size) and at most 0.37 eV, in 9 cases, and the formation energies by a mean 0.05 eV (4% of their mean size) and at most 0.20 eV, in 9 cases.", "With three times the starts, on the same potential, 1 of 119 states and 1 of 15 tops were new or over 0.05 eV lower."], "states": {"on the face": {"mean_formation_energy_eV": {"from": "H2O less H2, in the gas", "rev-vdW-DF2": -2.16, "RPBE": -1.66, "BEEF-vdW": -2.06, "r²SCAN+rVV10": -2.28, "range": "0.62 eV, 30% of their mean size", "signs": "agree"}, "in_rev-vdW-DF2": {"depth_Å": -0.92, "height_over_the_clean_face's_outermost_atoms_Å": 1.3, "nearest_neighbours_Å": {"Al": [1.8, 1.88, 1.97]}, "nearest_other_guest_Å": 2.41, "bader_charge_e": -1.66, "largest_move_of_a_film_atom_Å": 1.48, "strain_energy_of_the_film_without_its_guests_on_the_structures_mesh_eV": 3.49, "wavenumbers_cm-1": "291 384 641", "it_and_its_neighbours_Å": "O 0.00 0.00 1.30; Al -0.16 1.70 0.71; Al 1.49 -0.96 0.70; Al -1.30 -1.44 0.95; O 1.10 2.99 1.03; O -1.68 2.37 1.41; O -4.06 2.80 1.02; O -2.63 -2.89 1.39; O -2.93 -0.46 1.21; O 0.35 -2.38 1.17"}}, "shallow": {"energy_over_that_on_the_face_eV": {"rev-vdW-DF2": -0.02, "RPBE": -0.19, "BEEF-vdW": -0.17, "r²SCAN+rVV10": -0.16, "range": "0.17 eV, 126% of their mean size", "signs": "too near zero to tell"}, "in_rev-vdW-DF2": {"depth_Å": 1.25, "height_over_the_clean_face's_outermost_atoms_Å": -0.89, "nearest_neighbours_Å": {"Al": [1.83, 1.84, 1.89]}, "nearest_other_guest_Å": 2.68, "bader_charge_e": -1.73, "largest_move_of_a_film_atom_Å": 1.7, "strain_energy_of_the_film_without_its_guests_on_the_structures_mesh_eV": 3.43, "wavenumbers_cm-1": "240 453 588", "it_and_its_neighbours_Å": "O 0.00 0.00 -0.89; Al 0.36 0.06 0.91; Al -1.01 -1.28 -1.73; Al 1.26 0.63 -2.15; O 3.57 -3.24 1.20; O 0.71 4.14 1.71; O -1.68 -3.95 1.12; O -0.15 -1.31 1.82; O -0.92 1.37 1.22; O 2.21 0.11 0.87"}}, "deep": {"energy_over_that_on_the_face_eV": {"rev-vdW-DF2": 0.4, "RPBE": 0.38, "BEEF-vdW": 0.5, "r²SCAN+rVV10": 0.39, "range": "0.12 eV, 29% of their mean size", "signs": "agree"}, "in_rev-vdW-DF2": {"depth_Å": 3.44, "height_over_the_clean_face's_outermost_atoms_Å": -3.62, "nearest_neighbours_Å": {"Al": [1.87, 1.87, 1.95, 2.01]}, "nearest_other_guest_Å": 4.74, "bader_charge_e": -1.83, "largest_move_of_a_film_atom_Å": 0.9, "strain_energy_of_the_film_without_its_guests_on_the_structures_mesh_eV": 2.24, "wavenumbers_cm-1": "349 401 506", "it_and_its_neighbours_Å": "O 0.00 0.00 -3.62; Al 0.05 1.56 -4.65; Al 0.04 -1.54 -4.68; Al 1.46 0.04 -2.32; Al -1.51 -0.07 -2.30; O 0.25 -3.74 1.00; O -2.66 3.97 1.24; O 3.49 4.17 1.01; O -3.79 -1.46 1.27; O -3.78 0.97 1.07; O -0.61 -0.37 1.06"}}}, "barriers": {"rates": "By transition-state theory for one atom, at kT/h over the highest in free energy of the top and the two states, with no tunnelling or count of equivalent paths. Only that atom vibrates, harmonically and as in rev-vdW-DF2, with modes under 50 cm⁻¹ raised to that. At a top it has the two modes across its own motion.", "°C": [200, 300, 400], "from the face to the shallow state": {"route": "PET-MAD's route has 5 saddles, of which DFT tried the highest 4.", "inward": {"barrier_eV": {"rev-vdW-DF2": 0.81, "RPBE": 0.55, "BEEF-vdW": 0.69, "r²SCAN+rVV10": 0.73, "range": "0.26 eV, 37% of their mean size"}, "rev-vdW-DF2_zero_point_change_to_the_top_eV": -0.03, "rev-vdW-DF2_prefactor_at_300_°C_per_s": "7.2e+12", "log10_rate_constant_per_s": {"rev-vdW-DF2": [4.5, 6.0, 7.0], "RPBE": [7.2, 8.2, 9.0], "BEEF-vdW": [5.8, 7.1, 8.0], "r²SCAN+rVV10": [5.3, 6.7, 7.6], "range": [2.7, 2.2, 2.0]}}, "outward": {"barrier_eV": {"rev-vdW-DF2": 0.83, "RPBE": 0.74, "BEEF-vdW": 0.86, "r²SCAN+rVV10": 0.89, "range": "0.15 eV, 18% of their mean size"}, "rev-vdW-DF2_zero_point_change_to_the_top_eV": -0.03, "rev-vdW-DF2_prefactor_at_300_°C_per_s": "6.6e+12", "log10_rate_constant_per_s": {"rev-vdW-DF2": [4.2, 5.7, 6.8], "RPBE": [5.1, 6.5, 7.5], "BEEF-vdW": [3.9, 5.5, 6.6], "r²SCAN+rVV10": [3.5, 5.2, 6.4], "range": [1.6, 1.3, 1.1]}}, "top_in_rev-vdW-DF2": {"depth_Å": 0.23, "height_over_the_clean_face's_outermost_atoms_Å": -0.3, "nearest_neighbours_Å": {"Al": [1.81, 1.86], "Cu": [2.24]}, "nearest_other_guest_Å": 2.74, "bader_charge_e": -1.64, "largest_move_of_a_film_atom_Å": 1.43, "strain_energy_of_the_film_without_its_guests_on_the_structures_mesh_eV": 2.62, "wavenumbers_cm-1": "361 506", "it_and_its_neighbours_Å": "O 0.00 0.00 -0.30; Al -0.72 1.60 0.12; Al 0.33 -0.01 -2.14; Cu -1.99 -0.76 -1.00; O -3.68 -2.51 1.02; O 2.03 -3.44 1.46; O -0.37 -3.08 1.05; O 1.44 -0.49 2.02; O 0.72 2.20 1.17; O 3.84 0.92 1.02"}, "minima_on_its_two_sides_in_rev-vdW-DF2": {"outer": {"is": "shallow", "depth_Å": 0.13, "eV_against_the_top_on_the_structures_mesh": -0.16}, "inner": {"is": "shallow", "depth_Å": 0.71, "eV_against_the_top_on_the_structures_mesh": -0.77}}}, "from the shallow state to the deep state": {"route": "PET-MAD's route has 17 saddles, of which DFT tried the highest 4. DFT tried the tops of 2 routes.", "inward": {"barrier_eV": {"rev-vdW-DF2": 1.22, "RPBE": 1.1, "BEEF-vdW": 1.23, "r²SCAN+rVV10": 1.25, "range": "0.15 eV, 12% of their mean size"}, "rev-vdW-DF2_zero_point_change_to_the_top_eV": -0.02, "rev-vdW-DF2_prefactor_at_300_°C_per_s": "6.3e+12", "log10_rate_constant_per_s": {"rev-vdW-DF2": [0.0, 2.3, 3.9], "RPBE": [1.3, 3.3, 4.8], "BEEF-vdW": [-0.1, 2.2, 3.8], "r²SCAN+rVV10": [-0.3, 2.0, 3.6], "range": [1.6, 1.3, 1.2]}}, "outward": {"no_single_barrier_or_rate": "In rev-vdW-DF2 on the structures' mesh, the route passes a minimum 0.29 eV under this state, at a depth of -0.7 Å, from which it has to climb 1.00 eV. That minimum would hold the atom, and the top's height wouldn't give the time that this way takes.", "top_over_this_state_eV": {"rev-vdW-DF2": 0.8, "RPBE": 0.52, "BEEF-vdW": 0.56, "r²SCAN+rVV10": 0.7, "range": "0.28 eV, 43% of their mean size"}}, "top_in_rev-vdW-DF2": {"depth_Å": -0.9, "height_over_the_clean_face's_outermost_atoms_Å": 0.7, "nearest_neighbours_Å": {"Al": [1.77], "Cu": [1.99]}, "nearest_other_guest_Å": 3.01, "bader_charge_e": -1.42, "largest_move_of_a_film_atom_Å": 1.32, "strain_energy_of_the_film_without_its_guests_on_the_structures_mesh_eV": 2.5, "wavenumbers_cm-1": "380 523", "it_and_its_neighbours_Å": "O 0.00 0.00 0.70; Al 0.51 1.63 0.24; Cu -0.60 -0.61 -1.11; O -2.45 -2.17 0.95; O 3.16 -3.12 1.37; O 0.75 -2.92 1.10; O 2.70 -0.26 2.01; O 2.02 2.35 1.10; O -3.34 1.17 1.04"}, "minima_on_its_two_sides_in_rev-vdW-DF2": {"outer": {"is": "on the face", "depth_Å": -0.52, "eV_against_the_top_on_the_structures_mesh": -0.59}, "inner": {"is": "on the face", "depth_Å": -0.88, "eV_against_the_top_on_the_structures_mesh": -0.9}}}}, "doubts": ["Some of these results are doubtful; see the notes after them."], "notes_on_the_results": {"doubts": ["The layer has rebuilt the face, with one of the film's atoms 1.5 Å off its clean site. The film's sites are counted from that form, and other such forms may be lower.", "The shallow state has one of the film's atoms 1.3 Å off its site, so its energy includes that rearrangement.", "The deep state has a whole plane of the film shifted sideways by 0.4 Å, so its energy may depend on the slab's size.", "The top before the shallow state has a whole plane of the film shifted sideways by 0.4 Å, so its energy may depend on the slab's size.", "The top before the deep state has a whole plane of the film shifted sideways by 0.6 Å, so its energy may depend on the slab's size.", "The top before the deep state has a minimum on its inner side that lies 0.20 eV under that side's state, so the barrier from there is that much higher."]}, "run_times": ["rev-vdW-DF2 single points on a crystal at several volumes in VASP (6 atoms): 532 s on 16 vCPUs (AMD EPYC).", "RPBE single points on a crystal at several volumes in VASP (6 atoms): 125 s on 16 vCPUs (AMD EPYC).", "BEEF-vdW single points on a crystal at several volumes in VASP (6 atoms): 625 s on 16 vCPUs (AMD EPYC).", "r²SCAN+rVV10 single points on a crystal at several volumes in VASP (6 atoms): 693 s on 16 vCPUs (AMD EPYC).", "a search with the learned potential PET-MAD, 11 runs (68 to 75 atoms): 28 to 4,871 s each on 16 vCPUs (AMD EPYC, Intel Xeon).", "rev-vdW-DF2 relaxation of a slab in VASP, with the learned potential PET-MAD choosing the steps, 27 runs (68 to 75 atoms): 429 to 2,599 s each on 16 vCPUs (AMD EPYC, Intel Xeon).", "rev-vdW-DF2 single point on a slab in VASP, with Bader's charges by critic2, 12 runs (68 to 75 atoms): 421 to 712 s each on 16 vCPUs (AMD EPYC, Intel Xeon).", "RPBE, BEEF-vdW and r²SCAN+rVV10 single points on a slab in VASP, 6 runs (68 to 75 atoms): 2,288 to 2,829 s each on 16 vCPUs (AMD EPYC, Intel Xeon).", "rev-vdW-DF2 test for spin in VASP (68 atoms): 2,000 s on 16 vCPUs (AMD EPYC).", "rev-vdW-DF2 test for spin, force constants of a guest, and single point without it in VASP, 6 runs (75 atoms): 2,165 to 3,039 s each on 16 vCPUs (AMD EPYC, Intel Xeon).", "rev-vdW-DF2 search for a saddle in VASP, with the learned potential PET-MAD choosing the steps, 9 runs (75 atoms): 1,050 to 2,310 s each on 16 vCPUs (AMD EPYC, Intel Xeon).", "rev-vdW-DF2 relaxations from a saddle's two sides in VASP, with the learned potential PET-MAD choosing the steps, 3 runs (75 atoms): 1,879 to 4,528 s each on 16 vCPUs (AMD EPYC).", "rev-vdW-DF2 band between two minima in VASP, with the learned potential PET-MAD choosing the steps (75 atoms): 1,939 s on 32 vCPUs (Intel Xeon).", "rev-vdW-DF2 relaxation of a molecule, and its single points in four functionals, in VASP, 2 runs (2 to 3 atoms): 132 to 209 s each on 16 vCPUs (AMD EPYC)."]}